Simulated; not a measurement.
{"step": "Ru(Me-amd)2(CO)2* → Ru(Me-amd)(CO)2* + Me-amd*", "covered_by": "CH3*, 4 in the cell, or 2.5 a nm²", "abbreviations": {"Me-amd": "N,N'-dimethylacetamidinate, C4H9N2"}, "face": "RuAl(100)", "about": "Part of a network of reactions for the thermal atomic layer deposition of RuAl on itself. The slab was cut from the crystal at rev-vdW-DF2's lattice (a = 2.993 Å), and is 8.8 Å thick, with its lowest 57% of atoms held and Al outermost. In rev-vdW-DF2 it had the lowest surface energy of 8 endings of 5 low-index faces that aren't polar, each in its smallest cell, at chemical potentials midway between those of the film's equilibria with its two neighbouring solids. In rev-vdW-DF2's tests of this slab with Cl, CO and an adatom, a finer k-mesh than the energies' moved an energy of adsorption by up to 0.02 eV (0.9%), a wider cell (where the site was the same) by 0.02 eV (0.9%), and more held layers by 0.02 eV (1.2%), where the percentages are of those energies' mean size.", "method": "Plane-wave PAW DFT in our DFT code. rev-vdW-DF2 made the structures and vibrations, from starts that learned potentials proposed, and r²SCAN+rVV10, optB88-vdW and RPBE are single points on those structures. optB88-vdW is close kin to rev-vdW-DF2, so their agreement shows little. RPBE has no dispersion, so it binds large fragments too weakly, to the slab and to each other. A star marks what is adsorbed. Energies are electronic, with no zero-point energy unless they say so. PET-MAD ran with D3 dispersion. The slab is Al72Ru54, with its lowest 72 atoms held, in a cell of 1.61 nm² by 30 Å, with a dipole correction. Its k-mesh is 2×2 shifted for structures and 3×3 for energies, which are extrapolated from a Gaussian smearing of 0.2 eV. Each energy had a search for lower electronic states. rev-vdW-DF2's also tested for a magnet, and the other methods have spin only where it found one. In a bond or a structure the slab's atoms are marked (s) and the layer's (l), and z is from the slab's highest atom under the layer alone. Atoms count as bonded within 1.22 times the sum of their covalent radii plus 0.1 Å, and hollows of different stacking aren't told apart. Wavenumbers are with the slab held still, so by the reduced mass the stretch of a bond to one of its atoms is too low, by up to about half where that atom is much the lighter. The layer is held still too, so the stretch of a heavy atom's bond to one of its light atoms can be several times too low. The layer's copies are spectators, and whatever the equation names is added to them. Every structure has that same count, which stay whole on the slab but are arranged anew, and its energy is taken against the layer alone, as its own search arranged it, which needn't be the lowest way. What is added can squeeze the spectators into the rest of a small cell, which can cost more than on a wide face at this coverage. Only a metal atom that is added, bare or in a complex, may bond to spectators, and not if one of its ligands is their like. Any other bond to one counts as another species, and so as another step. Whether such a layer would form, or last at a process's temperature, isn't tested here. Each reactant and product is at its lowest found, in a cell of its own with the whole layer. But Ru(Me-amd)2(CO)2* was sought by landing the free molecule, so a lower form may lie behind a barrier. A path may pass through such a form, and the values still count from the given one.", "the_layer_alone_in_rev-vdW-DF2": {"copies_by_their_bonds": {"C to 1 Al": 4}}, "search": "The learned potential PET-MAD began 64 scans, tried tops in 64 further arrangements of the spectators, and refined the lowest. A further search put DFT's top on the clean face among the spectators. Another search began from a low pose of Ru(Me-amd)2(CO)2* that DFT had relaxed. DFT tried only the lowest few paths, and a lower one may exist. Moves between sites, of the spectators too, are taken to be faster than the step.", "known_errors": ["Against 15 barriers of small molecules on Ru, Rh, Ir and NiAl, derived from measurements (three are those of functionals that match molecular beams, one of them RPBE), the mean absolute error was 0.41 eV (46% of the mean size) in rev-vdW-DF2, 0.50 (55%) in r²SCAN+rVV10, 0.35 (39%) in optB88-vdW and 0.16 (18%) in RPBE. On average rev-vdW-DF2 put the 7 from the gas 0.56 eV (77%) too low, the 5 splittings on the surface 0.29 eV (31%) too low and the 3 recombinations 0.28 eV (22%) too high. In rev-vdW-DF2, 29 differences between them of over 0.2 eV (0.87 on average) were 58% off, and 86% had the right sign. So rev-vdW-DF2 missed our pass mark (0.2 eV and 25%, with differences under 50% off and 85% right in sign). RPBE met it. Trends between faces are barely tested. No measured case had a halogen, a precursor or a large ligand, or was on Mo or a silicide.", "In all 26 whole reactions that were checked against tabulated enthalpies (of metal halides, carbonyls and RuO₄), all four methods put the way from the gaseous precursor to the film too far uphill, by a mean 1.6 to 1.9 eV a molecule (47% to 57% of the mean size). Their spread doesn't show this error, and how it's shared among the steps is unknown.", "That check is of clean faces. Among spectators only two values were checked, water's binding among O on Ru and CO's barrier to burning among O on Rh (with 0.44 of a layer, against the measured 0.5), and the mean absolute error was 0.18 eV (20% of the mean size) in rev-vdW-DF2, 0.33 (37%) in r²SCAN+rVV10, 0.18 (21%) in optB88-vdW and 0.27 (30%) in RPBE. These are too few for a pass.", "A lower arrangement may exist. A fragment that is no step's reactant has seldom had such a start.", "Of 161 random states and tops on covered faces, a search twice as long from another seed found one lower by over 0.1 eV for 29 (18%), by 1.12 eV at most, and only a higher one for 25. It found one for 1 of the 2 that had none.", "In 14 random cases with no spin in the narrower cells, VASP's r²SCAN+rVV10 gave the saddles' heights over their two ends within 0.008 eV of this program's on average (1.0% of their mean size), and 0.04 eV at worst."], "outcome": "The top is a saddle that was converged on DFT's forces, with a negative curvature along its mode. DFT relaxations from its two sides gave the structures before and after it. Those could stop at 0.05 eV/Å, so either may be a shelf and no true minimum.", "top_above_the_reactants_eV": {"covered": {"rev-vdW-DF2": 0.18, "r²SCAN+rVV10": 0.22, "optB88-vdW": 0.14, "RPBE": 0.02, "range": "0.20 eV, 143% of their mean size (0.08 eV without RPBE)"}, "clean": {"rev-vdW-DF2": 1.0, "r²SCAN+rVV10": 1.0, "optB88-vdW": 0.98, "RPBE": 0.79}}, "top_above_the_free_molecule_eV": {"covered": {"rev-vdW-DF2": -2.58, "r²SCAN+rVV10": -2.72, "optB88-vdW": -2.97, "RPBE": -0.22, "range": "2.75 eV, 130% of their mean size (0.39 eV without RPBE)", "signs": "agree"}, "clean": {"rev-vdW-DF2": -1.19, "r²SCAN+rVV10": -1.24, "optB88-vdW": -1.45, "RPBE": 0.72}}, "rise_of_the_top_from_the_clean_face_eV": {"rev-vdW-DF2": -1.4, "r²SCAN+rVV10": -1.48, "optB88-vdW": -1.52, "RPBE": -0.94, "range": "0.58 eV, 43% of their mean size (0.12 eV without RPBE)", "signs": "agree"}, "rates": {"about": "By transition-state theory, at kT/h over the highest in free energy of the top and the two sides, with no tunnelling, diffusion or count of equivalent paths. Where two fragments meet, a constant is per site, and is to be multiplied by both coverages. The adsorbate's atoms vibrate harmonically on a rigid slab, with imaginary modes and those under 50 cm⁻¹ raised to that, which understates the entropy of what is loosely bound. They leave out the layer's own vibrations and the entropy of its arrangements. The products apart have no energy here, so no rise to them is counted.", "°C": [200, 300, 400], "forward": {"rev-vdW-DF2_zero_point_change_to_the_top_eV": -0.04, "rev-vdW-DF2_prefactor_over_the_top_at_300_°C_per_s": "1.6e+13", "log10_rate_constant_per_s": {"rev-vdW-DF2": [11.6, 11.9, 12.2], "r²SCAN+rVV10": [11.2, 11.6, 11.9], "optB88-vdW": [12.0, 12.3, 12.5], "RPBE": [13.0, 13.1, 13.1], "range": [1.8, 1.5, 1.2], "range_without_RPBE": [0.8, 0.7, 0.6]}}, "from_the_gas": {"about": "Of an ideal gas that is trapped at every collision, and then either leaves or takes this step, on 15 sites a nm². It assumes a free way to where the path begins, which may be a ready hole in the layer, so the real chance may be orders of magnitude lower.", "collisions_per_site_and_s_at_10_Pa": [4500.0, 4100.0, 3700.0], "log10_chance_per_collision_if_the_way_in_is_free": {"rev-vdW-DF2": [0.0, 0.0, 0.0], "r²SCAN+rVV10": [0.0, 0.0, 0.0], "optB88-vdW": [0.0, 0.0, 0.0], "RPBE": [-9.1, -9.4, -9.5], "range": [9.1, 9.4, 9.5], "range_without_RPBE": [0.0, 0.0, 0.0]}}}, "in_rev-vdW-DF2": {"apart": {"Ru(Me-amd)2(CO)2*": "N to 1 Al (×2); O to 1 Al (×2); C to 1 Al"}, "along_the_path": {"before": {"eV_against_the_top_on_the_structures_mesh": -0.17, "parting_Ru1–N27_Å": 2.34, "bonded": "N to 1 Al (×2); O to 1 Al (×2); C to 1 Al"}, "top": {"eV_against_the_top_on_the_structures_mesh": 0.0, "parting_Ru1–N27_Å": 2.99, "bonded": "N to 1 Al (×2); O to 1 Al (×2); C to 1 Al"}, "after": {"eV_against_the_top_on_the_structures_mesh": -0.59, "parting_Ru1–N27_Å": 3.68, "bonded": "Ru to 1 Al; N to 1 Al (×2); C to 2 Al (×2); O to 1 Al (×2)"}}, "at_the_top": {"bonds_to_the_slab_Å": {"N21–Al(s)": [1.98], "N27–Al(s)": [2.0], "O33–Al(s)": [2.04], "C34–Al(s)": [2.06], "O35–Al(s)": [1.96]}, "own_bonds_Å": {"Ru1–N6": 2.05, "C2–N6": 1.45, "Ru1–C7": 2.53, "N6–C7": 1.35, "C7–C8": 1.5, "Ru1–N12": 2.18, "C7–N12": 1.33, "N12–C13": 1.45, "C17–N21": 1.47, "N21–C22": 1.33, "C22–C23": 1.51, "C22–N27": 1.36, "N27–C28": 1.47, "Ru1–C32": 1.8, "C32–O33": 1.21, "Ru1–C34": 1.93, "C34–O35": 1.27}, "bader_charge_e": -2.19, "bader_charges_e": {"Ru1": 0.87, "C2": 0.36, "N6": -1.08, "C7": 1.0, "C8": 0.01, "N12": -1.14, "C13": 0.35, "C17": 0.31, "N21": -1.34, "C22": 0.99, "C23": 0.0, "N27": -1.31, "C28": 0.32, "C32": 0.68, "O33": -1.31, "C34": 0.11, "O35": -1.27}, "work_function_eV": {"the_layer_alone": 4.22, "with_it": 3.3}, "wavenumbers_cm-1": "72i 31 46 63 66 75 88 91 100 105 112 123 130 143 146 162 173 192 205 218 225 226 231 246 271 276 290 312 319 356 363 369 373 428 465 517 534 544 550 555 571 576 593 612 727 789 810 930 953 1004 1005 1021 1049 1073 1080 1083 1088 1098 1110 1119 1133 1135 1184 1297 1332 1342 1356 1372 1376 1391 1400 1412 1413 1417 1424 1426 1430 1435 1440 1443 1445 1459 1469 1475 1497 1514 1667 2879 2889 2894 2927 2940 2944 2949 2958 2963 2984 2986 3017 3020 3026 3036 3054 3075 3076", "to_the_nearest_spectators_Å": ["H14–H(l) 2.43", "H18–C(l) 2.60", "H5–H(l) 2.98"], "structure_Å": "Ru1 0.00 0.00 3.14; C2 2.40 -1.05 4.98; H3 2.60 -1.20 6.06; H4 3.01 -0.21 4.63; H5 2.74 -1.96 4.44; N6 1.00 -0.75 4.76; C7 0.02 -1.62 5.08; C8 0.25 -2.85 5.90; H9 1.08 -2.71 6.60; H10 0.51 -3.70 5.24; H11 -0.65 -3.13 6.47; N12 -1.12 -1.28 4.50; C13 -2.26 -2.17 4.54; H14 -2.83 -2.06 3.61; H15 -2.93 -1.93 5.39; H16 -1.98 -3.23 4.61; C17 -4.86 -0.71 2.55; H18 -5.82 -0.19 2.57; H19 -4.56 -0.95 3.58; H20 -5.02 -1.68 2.04; N21 -3.83 0.03 1.81; C22 -3.17 1.00 2.44; C23 -3.58 1.41 3.84; H24 -4.58 1.05 4.10; H25 -3.58 2.50 3.93; H26 -2.87 1.01 4.58; N27 -2.13 1.65 1.86; C28 -1.58 2.81 2.58; H29 -1.33 2.59 3.62; H30 -2.27 3.68 2.56; H31 -0.65 3.12 2.08; C32 1.25 1.01 2.34; O33 2.12 1.69 1.84; C34 -0.40 -1.06 1.58; O35 -1.27 -1.99 1.66; Al(s) -3.90 -0.31 -0.14; Al(s) -1.84 1.70 -0.12; Al(s) 2.38 1.76 -0.19; Al(s) 0.28 -0.41 -0.25; Al(s) -1.78 -2.42 -0.17; H(l) -3.02 -4.18 2.43; C(l) -8.33 -0.57 1.97; H(l) 3.65 -3.92 2.39"}}, "notes": ["On the clean face, the saddle's mode hardly changes the reacting Ru–N distance, so it's mainly another motion, such as a turn, a slide or an approach to the slab."], "doubts": ["The barrier to getting through the layer from the gas has no estimate here, and may be what limits this step."], "run_times": ["a search for a fragment's layers with the learned potential PET-MAD (214 atoms): 13,337 s on 16 vCPUs (Intel Xeon).", "anneals by molecular dynamics, and relaxations with a learned potential, and not DFT (142 atoms): 139 s on one shared H100.", "relaxations with a learned potential, and not DFT (142 atoms): 1 s on one shared H100.", "rev-vdW-DF2 relaxation of a slab in our DFT code, 4 runs (142 atoms): 160 to 720 s each on 16 vCPUs (AMD EPYC, Intel Xeon).", "rev-vdW-DF2 single point on a slab in our DFT code, with a search for lower electronic states, 4 runs (142 to 177 atoms): 152 to 676 s each on 16 vCPUs (AMD EPYC, Intel Xeon).", "a search for a fragment's poses with the learned potential PET-MAD (161 atoms): 1,604 s on 16 vCPUs (AMD EPYC).", "a search for a step's saddles with the learned potential PET-MAD, 5 runs (161 to 177 atoms): 2,725 to 12,499 s each on 16 vCPUs (AMD EPYC, Intel Xeon).", "a search for a fragment's poses among spectators with the learned potential PET-MAD (177 atoms): 1,331 s on 16 vCPUs (AMD EPYC).", "rev-vdW-DF2 search for a saddle and its ends in our DFT code, with the learned potential PET-MAD choosing the steps, 2 runs (177 atoms): 1,461 to 6,883 s each on 16 vCPUs (AMD EPYC).", "r²SCAN+rVV10 single point on a slab in our DFT code, with a search for lower electronic states, 2 runs (142 to 177 atoms): 414 to 611 s each on 16 vCPUs (Intel Xeon).", "optB88-vdW single point on a slab in our DFT code, with a search for lower electronic states, 2 runs (142 to 177 atoms): 128 to 136 s each on 16 vCPUs (AMD EPYC).", "RPBE single point on a slab in our DFT code, with a search for lower electronic states, 2 runs (142 to 177 atoms): 81 to 102 s each on 16 vCPUs (AMD EPYC).", "a run of our DFT code that needed more memory (177 atoms): 6,693 s on 16 vCPUs (AMD EPYC).", "rev-vdW-DF2 search for a saddle and its ends in our DFT code, with the learned potential PET-MAD choosing the steps (177 atoms): 9,886 s on 32 vCPUs (AMD EPYC).", "rev-vdW-DF2 relaxation of a held top in our DFT code, with the learned potential PET-MAD choosing the steps (177 atoms): 728 s on 16 vCPUs (AMD EPYC).", "rev-vdW-DF2 force constants of an adsorbate by finite differences in our DFT code, 6 runs (177 atoms): 1,000 to 2,031 s each on 16 vCPUs (AMD EPYC, Intel Xeon)."]}